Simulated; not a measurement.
{"formula": "C6H8Cl2O4Pb2", "space_group": "P2_1/c", "property": "surface energy and band edges", "of": {"face": "(0 1 0)", "termination": "Cl, with Pb at 1.06 Å beneath it as cut"}, "method": {"name": "r²SCAN+rVV10 on a slab, with HSE06 for the band edges that are marked so", "program": "dft", "known_error": "In our tests on ten faces, ionisation energies were on average 0.4 eV off in HSE06 and 0.8 in r²SCAN, and up to 1.1 and 1.7 too low (MgO), and seven faces' affinities 0.3 and 0.4 eV off on average, and up to 0.9 and 1.2; the surface energy is untested."}, "notes": ["The band edges are the crystal's own, and leave out the face's states in the gap.", "The cut breaks 11.3 Pb–Cl (3.11 Å) bonds per nm², for the two new faces together.", "The slab is bare and stoichiometric. A learned potential (PET-OMat) chose its cut and starting positions, from which r²SCAN+rVV10 relaxed it, with its middle held. A reconstruction may have been missed.", "The remaining notes are on the crystal's structure and ground state.", "The gap in r²SCAN+rVV10 is typically 20 to 30% too narrow, by our tests.", "With spin–orbit coupling a gap in r²SCAN+rVV10 is usually too narrow, so it needn't be nearer the real one than the gap without."], "structure": {"cell": {"a": 4.166, "b": 27.724, "c": 5.542, "beta": 129.88}, "sites": [["Pb", "4e", -0.026, 0.1751, 0.1742], ["H", "4e", 0.0305, 0.5412, 0.1987], ["H", "4e", 0.1396, 0.5397, 0.7013], ["H", "4e", 0.2511, 0.0701, 0.8261], ["H", "4e", 0.4563, 0.5141, 0.2602], ["C", "4e", 0.0728, 0.5576, 0.8408], ["C", "4e", 0.1257, 0.5231, 0.0775], ["C", "4e", 0.3364, 0.6025, 0.9782], ["O", "4e", 0.4506, 0.6219, 0.8367], ["O", "4e", 0.4482, 0.6195, 0.2349], ["Cl", "4e", 0.0877, 0.2133, 0.7309]], "relaxed_in": "r²SCAN+rVV10", "starting_structure": "a measured one from the Crystallography Open Database", "slab": {"atoms": 88, "thickness_A": 55.4, "surface_cell": {"a": 4.17, "b": 4.3, "gamma": 81.8}}}, "values": {"surface_energy_J_per_m2": 0.28, "ionisation_energy_eV": 7.45, "electron_affinity_eV": 3.24, "ionisation_energy_hse06_eV": 7.89, "electron_affinity_hse06_eV": 2.94, "gap_at_face_eV": 3.95, "filled_surface_states_above_valence_top_eV": 0.1, "empty_surface_states_below_conduction_bottom_eV": 0.16, "tensile_surface_stress_averaged_over_directions_N_per_m": 0.8, "outer_atoms_move_out_from_slab_middle_A": {"Cl": 0.04}}, "ground_state": {"method": "r²SCAN+rVV10", "program": "dft", "energy_above_hull_meV_per_atom": 83, "magnetic_order": "none"}, "notes_on_the_results": {"notes": ["The values leave out spin–orbit coupling, which takes the crystal's gap from 4.21 to 3.65 eV, and can move both band edges."]}, "run_times": {"this_property": ["The learned potential PET-OMat, first guess at the structure, which DFT may not use (44 atoms): 20 s on 4 vCPUs (AMD EPYC).", "The learned potential PET-OMat, screening and relaxations of candidate slabs, 6 runs: from 10 s (at most 128 atoms) to 29 min (at most 200 atoms, 12 faces) on 16 vCPUs (AMD EPYC), summing to 49 min.", "r²SCAN+rVV10 relaxation in a fixed cell, 6 runs (cell with vacuum): from 15 s (44 atoms, 16 k-points, 7 steps) to 3.0 min (220 atoms, 4 k-points, 10 steps) on 16 vCPUs, summing to 9.0 min.", "r²SCAN+rVV10 single point, 11 runs: from 6 s (44 atoms, 25 k-points) to 72 s (220 atoms, 5 k-points, cell with vacuum) on 16 vCPUs, summing to 5.3 min.", "r²SCAN+rVV10 single point (44 atoms, 9 k-points, cell with vacuum): 23 s on 4 vCPUs (Intel Xeon).", "r²SCAN+rVV10 single point with band energies, 5 runs: from 7 s (44 atoms, 20 k-points, bands at 1 k-point) to 6.8 min (220 atoms, 5 k-points, bands at 15 k-points, cell with vacuum) on 16 vCPUs, summing to 11 min.", "HSE06 single point with band energies (44 atoms, 20 k-points, bands at 7 k-points): 34 s on 32 vCPUs (Intel Xeon).", "HSE06 single point, 3 runs (cell with vacuum): from 31 s (44 atoms, 9 k-points) to 2.8 min (132 atoms, 3 k-points) on 16 vCPUs, summing to 5.4 min.", "Together these used 22 vCPU-hours.", "These runs were for 3 cuts of its faces together."]}}